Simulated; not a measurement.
{"property": "capture of carriers at a defect's level", "host": "wurtzite BeO", "formula": "BeO", "space_group": "P6_3mc", "defect": "a vacancy of Be", "symbol": "v_Be", "level": "(0/-1)", "series": ["Capture at the levels of v_Be in wurtzite BeO", "Capture at the (0/-1) level of v_Be in wurtzite BeO, alone and with a neighbouring defect", "Capture at the (0/-1) level of defects on a site of Be in wurtzite BeO", "Capture at the (0/-1) level of a vacancy on a cation's site, in several hosts"], "method": "Every value is calculated by DFT, and not measured, in our plane-wave PAW DFT code. Each is under its method's name: the screened hybrid HSE06; DD-r²SCAN, which is r²SCAN with a share of 1/ε∞ = 0.338 of unscreened exact exchange; the middle-range hybrid HISS; or plain r²SCAN, whose gap is too narrow. The cell has 224 sites, on r²SCAN's lattice, with one mean-value k-point and smooth cutoffs centred on 510 eV (HSE06 and HISS) and 540 eV (DD-r²SCAN and r²SCAN). Each charge's start came from a search of many sites, shapes and spins in r²SCAN and HSE06, on an earlier build. HSE06 relaxed those starts. To find two states that a downhill path joins, one charge's structure is then given the other charge and relaxed. Each method relaxed both states at those spins, and followed each along the line through the minima, with closed shells kept unpolarised. Lower electronic states were searched for at both minima's structures, and not at the other points. The points take a looser SCF tolerance than the default, which moved a test's energy by under 0.2 meV. Where the carrier leaves its orbital on the defect, the difference of the two curves is extended as a straight line. Levels have Kumagai and Oba's correction (Phys. Rev. B 89, 195205), and count from that method's own band edges. The ions beyond the cell are added, as a second vibration that a point charge displaces, to the relaxation energies, Huang–Rhys factors, light, barriers and cross-sections. Cross-sections follow Alkauskas, Yan and Van de Walle (Phys. Rev. B 90, 075202), on each method's anharmonic curves. All take HSE06's electron–phonon coupling with the bands within 26 meV of the edge, uncorrected for the cell's charge, and a point charge's Sommerfeld factor at HSE06's harmonic mean mass. That analysis is by our own code. There is no spin–orbit coupling, dispersion term, vibrational entropy or narrowing of the gap by vibrations.", "lab_check": {"result": "This kind missed most of the marks that were set before it was compared with measurements. Only its levels passed. The figures are HSE06's, mostly for Si, Ge and GaN, and no gate oxide or silicon nitride was checked.", "levels": "Passed in HSE06 and DD-r²SCAN, and missed in the other two. 55 of 57 were found, and missed by 0.13 eV on average (10% of the gap), and by up to 0.67. DD-r²SCAN's missed by 0.13, HISS's by 0.18 and r²SCAN's by 0.28. Differences within a host missed by 0.14 eV, which is 90% of their mean size, though those over 0.2 eV had the right sign in 93% of pairs. The only three in oxides (Ga₂O₃ and ZnO) were all about 0.4 eV too shallow (34 to 71% of their depth). HSE06's gaps of GaN and AlN are 8% too narrow, and the other hybrids' 5 to 16% too wide. Oxides' gaps may be further off.", "relaxation_energies": "Missed. 20 were too large by 0.17 eV on average (53% of the measured mean), as an offset and not a factor, and the other hybrids' were larger still. In GaN about 0.07 eV of that comes from how the measured ones are defined. Changes within a host were good to 28%, and those over 0.1 eV had the right sign in 96% of pairs. Ten phonon energies were 37% too low, largely as they leave out the ions beyond the cell.", "light": "Missed. All 16 energies were too low, by 0.45 eV on average (17%; DD-r²SCAN's missed by 12% and HISS's by 11%) and by up to 1.3 in ZnO, though changes over 0.2 eV within a host all had the right sign. Ten widths in GaN were within 11% on average, but their order was unreliable.", "cross_sections": "Missed badly. 30 of 44 got a value. The 16 that release under three times their relaxation energy were off by a median factor of 10, and by up to 10⁵. The other 14 were off by a median factor of about 6,000, and by up to 10¹⁰ or more, nearly all too low, as were all 7 at attractive centres.", "barriers": "Missed. The cross-sections' own had a value for only 11, which missed by 0.02 eV on average, or as much as their size. Of the 16 classical barriers on the curves, 8 were under 0.1 eV, and the rest were 0.12 to 2.3 eV. So a high barrier or a small cross-section here doesn't show that the real capture is slow."}, "known_error": "A random sample, of 69 levels of 25 defects, was repeated in HSE06 in a cell about twice as large, at one k-point. In gaps over 2 eV the levels moved by 0.3% of the gap on average, the relaxation energies by 1.5% of their mean and the barriers by 5% of theirs. In narrower gaps those were 1.3%, 7% and 27%, the last mostly in a few cases. Cross-sections typically moved under twofold, but at worst by over 10⁵ (in Ge). By the later, fuller set of those repeats, about one in nine distances between the minima, and one in seven Huang–Rhys factors, moved by 10% or more. Searching 26 crossings in all coordinates changed their barriers by about 20% of their mean, and lowered 5 by over 0.1 eV. In a small cell, VASP's HSE06 repeated 172 sums of the two relaxation energies to 0.3% of their mean in the wider gaps, and to 0.5% in the narrower. In one more it ended in another electronic state, and was 55% higher. A barrier that rests on an extended curve is rough. Searching 61 defects again, with three times the random moves, found a lower state at 7 of their 183 stable charges (4%).", "definitions": "Q is the mass-weighted distance along the straight line from the higher charge's minimum (x = 0) to the lower's (x = 1). A charge's relaxation energy is its energy at the other's structure above its own minimum. Its phonon energy is from the cell's curvature along Q about that minimum, and its Huang–Rhys factor counts the phonons in its relaxation. A barrier on the curves is the least classical energy at which the two states meet, with the carrier at its band's edge. Tunnelling or a crossing off the line can make a real activation energy far lower, and a repulsive centre's field adds to it. Marcus's is (released − λ)²/4λ, for the mean relaxation energy λ, where the two are within twofold. A capture is inverted if it releases more than the final charge's relaxation energy. Light's energies are vertical ones, between the level and that band's edge. They're given where they lie in the gap and both charges keep the carrier on the defect, and don't show that it glows. A width is at half height, for a Gaussian. It takes one vibration along the line for all those in the cell, and so is narrower than they would give wherever soft and stiff ones both take part. A cross-section is for direct capture by many phonons alone, into one final structure, and is the coefficient over √(3kT/m), with the density-of-states mass. It leaves out capture through excited or hydrogen-like states, other vibrations, Auger capture and light, so a real one can be far larger. The carrier is taken to be in its band, though many oxides trap holes by themselves. A host's atom between the sites, with an empty site beside it, has sometimes just swung aside by about 1 Å, with its bonds whole. A small v is a vacancy.", "notes_with_values_in_HSE06_unless_they_name_another_method": ["Some of these results are doubtful; see the notes after them."], "band_gap_eV": {"HSE06": 9.56, "DD-r²SCAN": 11.71, "HISS": 10.84, "r²SCAN": 8.56}, "level_above_valence_band_eV": {"HSE06": 1.77, "DD-r²SCAN": 2.96, "HISS": 2.32, "r²SCAN": 1.12}, "distance_between_the_minima_u½Å": {"HSE06": 0.9, "DD-r²SCAN": 1.01, "HISS": 1.01, "r²SCAN": 0.52}, "longest_move_of_an_atom_Å": {"HSE06": 0.16, "DD-r²SCAN": 0.18, "HISS": 0.18, "r²SCAN": 0.05}, "part_of_each_relaxation_energy_from_ions_beyond_the_cell_eV": 0.35, "states": [{"charge": 0, "net_spin_μB": 2, "structure_in_HSE06": "A 4-fold site of Be is empty.", "relaxation_energy_eV": {"HSE06": 0.91, "DD-r²SCAN": 1.37, "HISS": 1.33, "r²SCAN": 0.61}, "phonon_energy_meV": {"HSE06": 83, "DD-r²SCAN": 91, "HISS": 91, "r²SCAN": 90}, "Huang_Rhys_factor": {"HSE06": 9.3, "DD-r²SCAN": 14.0, "HISS": 13.0, "r²SCAN": 5.4}}, {"charge": -1, "net_spin_μB": 1, "structure_in_HSE06": "A 4-fold site of Be is empty.", "relaxation_energy_eV": {"HSE06": 0.97, "DD-r²SCAN": 1.49, "HISS": 1.44, "r²SCAN": 0.66}, "phonon_energy_meV": {"HSE06": 97, "DD-r²SCAN": 103, "HISS": 103, "r²SCAN": 98}, "Huang_Rhys_factor": {"HSE06": 9.0, "DD-r²SCAN": 14.0, "HISS": 13.0, "r²SCAN": 5.7}}], "electron_capture": {"reaction": "v_Be(0) + e⁻ → v_Be(-1)", "centre": "neutral", "energy_released_eV": {"HSE06": 7.79, "DD-r²SCAN": 8.75, "HISS": 8.53, "r²SCAN": 7.44}, "barrier_rests_on_an_extended_curve_in": "HSE06, DD-r²SCAN, HISS and r²SCAN", "barrier_on_the_curves_eV": {"HSE06": "over 2.5", "DD-r²SCAN": "over 2.5", "HISS": "over 2.5", "r²SCAN": "over 2.5"}, "Marcus's_barrier_eV": {"HSE06": "over 2.5", "DD-r²SCAN": "over 2.5", "HISS": "over 2.5", "r²SCAN": "over 2.5"}, "emitted_light_eV": {"HSE06": 6.82, "DD-r²SCAN": 7.26, "HISS": 7.09, "r²SCAN": 6.78}, "its_width_at_0_K_eV": {"HSE06": 0.65, "DD-r²SCAN": 0.85}, "absorbed_light_that_frees_the_carrier_eV": {"HSE06": 8.7, "DD-r²SCAN": 10.12, "HISS": 9.85, "r²SCAN": 8.05}, "doubts_on_the_cross_section": "In HSE06 the capture releases over three times its relaxation energy, where one vibration gives far too little, and other routes usually take over.", "direct_multiphonon_cross_section_at_300_K_cm²": {"HSE06": "under 1e-24", "DD-r²SCAN": "under 1e-24", "HISS": "under 1e-24", "r²SCAN": "under 1e-24"}, "in_HSE06": {"coupling_eV_per_u½Å": 0.026, "coupling_taken_at": "v_Be(0)", "Sommerfeld_factor_at_300_K": 1.0}}, "hole_capture": {"reaction": "v_Be(-1) + h⁺ → v_Be(0)", "centre": "attractive", "energy_released_eV": {"HSE06": 1.77, "DD-r²SCAN": 2.96, "HISS": 2.32, "r²SCAN": 1.12}, "barrier_rests_on_an_extended_curve_in": "HSE06, DD-r²SCAN, HISS and r²SCAN", "Marcus's_barrier_eV": {"HSE06": 0.18, "DD-r²SCAN": 0.41, "HISS": 0.16, "r²SCAN": 0.09}, "emitted_light_eV": {"HSE06": 0.86, "DD-r²SCAN": 1.59, "HISS": 0.99, "r²SCAN": 0.51}, "its_width_at_0_K_eV": {"DD-r²SCAN": 0.81, "HISS": 0.77}, "absorbed_light_that_frees_the_carrier_eV": {"HSE06": 2.74, "DD-r²SCAN": 4.45, "HISS": 3.76, "r²SCAN": 1.78}, "direct_multiphonon_cross_section_at_300_K_cm²": {"HSE06": 1.2e-14, "DD-r²SCAN": 1.5e-16, "HISS": 7.2e-15, "r²SCAN": 1.7e-14}, "its_range_among_the_hybrids_in_decades": 1.9, "in_HSE06": {"coupling_eV_per_u½Å": 0.064, "coupling_taken_at": "v_Be(0)", "Sommerfeld_factor_at_300_K": 22.0, "coefficient_at_300_K_cm³_per_s": 1.1e-07, "cross_section_cm²": {"150 K": 2.3e-14, "450 K": 9.2e-15}, "its_activation_energy_near_300_K_eV": -0.02}}, "agreement_between_methods": {"the_level_lies": {"in the gap's lower half": "HSE06, DD-r²SCAN, HISS and r²SCAN"}, "the_lower_barrier_on_the_curves_is": {"the hole's": "HSE06, DD-r²SCAN, HISS and r²SCAN"}, "the_electron's_capture_is": {"inverted": "HSE06, DD-r²SCAN, HISS and r²SCAN"}, "the_hole's_capture_is": {"inverted": "HSE06, DD-r²SCAN, HISS and r²SCAN"}, "range_of_λ_among_the_hybrids_as_percent_of_its_mean": 39}, "atoms_in_HSE06": {"orbital_that_takes_the_carrier": "By Löwdin's projections at x = 0.5 and one k-point, which can make like atoms differ, it has 51% on O3 (mostly p), 12% on O2 (mostly p), 12% on O1 (mostly p) and 6% on O4 (mostly p), and 2% on the half of the atoms that is furthest from the defect.", "bonds_and_near_distances_that_change_most_Å_from_0_to_-1": ["O3–Be2 1.666 → 1.546", "Be3–O3 1.666 → 1.546", "Be1–O3 1.683 → 1.565", "Be3–O7 1.604 → 1.658", "Be2–O6 1.604 → 1.658", "Be1–O5 1.598 → 1.651", "O3–O4 3.004 → 2.956", "O1–O2 2.927 → 2.970", "O1–O4 2.928 → 2.956"], "shortest_distances_between_a_vacancy's_neighbours_Å": ["O–O 2.93 → 2.95 (2.68 in the perfect crystal)", "O–O 2.93 → 2.96 (2.68 in the perfect crystal)", "O–O 2.93 → 2.97 (2.69 in the perfect crystal)", "O–O 2.95 → 2.97 (2.69 in the perfect crystal)", "O–O 2.95 → 2.97 (2.69 in the perfect crystal)", "O–O 3.00 → 2.96 (2.68 in the perfect crystal)"], "columns": "atom | place at x = 0, in Å from the defect's middle | move to x = 1, in Å | moments at x = 0 and 1, in μB | Bader charges likewise", "nearest_atoms": ["O1 | 1.44 -0.86 -0.55 | 0.05 0.00 -0.01 | 0.09 0.03 | -1.65 -1.70", "O2 | -0.03 1.68 -0.55 | 0.02 0.04 -0.01 | 0.10 0.03 | -1.65 -1.70", "O3 | -1.51 -0.87 -0.60 | 0.02 0.01 0.04 | 0.73 0.03 | -1.05 -1.70", "O4 | 0.00 0.00 1.85 | 0.00 0.00 0.00 | 0.72 0.73 | -1.07 -1.05", "O5 | 0.00 0.00 -2.71 | 0.00 0.00 0.01 | 0.01 0.00 | -1.74 -1.75", "Be1 | -1.33 -0.77 -2.27 | -0.01 0.00 0.15 | 0.01 0.00 | 1.75 1.75", "Be2 | -2.74 0.06 0.03 | 0.07 -0.08 -0.05 | 0.01 0.00 | 1.75 1.75", "Be3 | -1.32 -2.40 0.03 | -0.03 0.10 -0.05 | 0.01 0.00 | 1.75 1.75", "O6 | -2.70 1.56 -0.53 | 0.00 -0.01 0.00 | 0.00 0.00 | -1.75 -1.75", "O7 | 0.00 -3.12 -0.53 | 0.00 0.01 0.00 | 0.00 0.00 | -1.75 -1.75"]}, "curves_in_HSE06": {"columns": "x | Q in u½Å | the cell's energy in eV above its own minimum, of v_Be(0) | of v_Be(-1). Brackets mark a point that the curve leaves out, as one charge's electrons are changing their state there or before it, and a dash one that wasn't obtained.", "points": ["-1.98 | -1.79 | 2.585 | –", "-1.44 | -1.30 | 1.391 | (2.676)", "-0.94 | -0.85 | 0.598 | (1.738)", "-0.46 | -0.42 | 0.147 | 1.106", "0.00 | 0.00 | 0.000 | 0.622", "0.25 | 0.23 | 0.041 | 0.395", "0.50 | 0.45 | 0.160 | 0.198", "0.75 | 0.68 | 0.349 | 0.054", "1.00 | 0.90 | (0.559) | 0.000", "1.41 | 1.27 | (0.920) | 0.164", "1.78 | 1.60 | – | 0.615", "2.15 | 1.94 | – | 1.415", "2.54 | 2.29 | – | 2.618"]}, "host_crystal": {"primitive_cell_Å": ["2.6907 0.0000 0.0000", "-1.3454 2.3303 0.0000", "0.0000 0.0000 4.3706"], "supercell_matrix": [[-3, -5, 1], [-5, -3, -1], [4, 1, -2]], "nearest_image_Å": 12.5, "means_over_directions_in_r²SCAN": {"optical_permittivity": 2.96, "static_permittivity": 6.98, "mean_longitudinal_optical_phonon_meV": 137}, "masses_of_one_band_and_valley_in_HSE06": {"electron": {"density_of_states": 0.57, "harmonic_mean": 0.57}, "hole": {"density_of_states": 1.5, "harmonic_mean": 0.88}}}, "notes_on_the_results": {"notes_with_values_in_HSE06_unless_they_name_another_method": ["In HSE06 the carrier moves to other atoms on the way to the conduction band, and the curves follow it. Its first orbital might give a lower barrier.", "In HSE06, HISS and r²SCAN the carrier changes its orbital on the defect between the minima. The curves keep to one orbital, so barriers beyond that change are less sure."]}, "run_times": ["HSE06 relaxation and search for lower electronic states in our DFT code, 3 runs (223 atoms): 19 to 33 s each on one H100.", "HSE06 in our DFT code: both charges' relaxations, the points of both curves, and the searches for lower electronic states (223 atoms): 160 s on one H100.", "HSE06 relaxation of the perfect supercell, and band edges in the primitive cell, in our DFT code (224 atoms): 22 s on one H100.", "HSE06 electron–phonon couplings with the band edges in our DFT code (223 atoms): 125 s on one H100.", "DD-r²SCAN in our DFT code: both charges' relaxations, the points of both curves, and the searches for lower electronic states (223 atoms): 236 s on one H100.", "DD-r²SCAN relaxation of the perfect supercell, and band edges in the primitive cell, in our DFT code (224 atoms): 14 s on one H100.", "HISS in our DFT code: both charges' relaxations, the points of both curves, and the searches for lower electronic states (223 atoms): 219 s on one H100.", "HISS relaxation of the perfect supercell, and band edges in the primitive cell, in our DFT code (224 atoms): 36 s on one H100.", "r²SCAN in our DFT code: both charges' relaxations, the points of both curves, and the searches for lower electronic states (223 atoms): 1,041 s on 32 vCPUs (AMD EPYC 9755).", "r²SCAN relaxation of the perfect supercell, and band edges in the primitive cell, in our DFT code (224 atoms): 10 s on 32 vCPUs (AMD EPYC)."]}